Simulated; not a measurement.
{"formula": "Ta2GaAl", "space_group": "Cmcm", "property": "plasma frequency and Fermi velocity", "method": {"name": "r²SCAN", "program": "The DFT code and BoltzTraP2 26.3.1", "known_error": "In our tests on 28 metals, its plasma frequencies missed the measured ones by 13% in the median and were mostly too high, most of all in the magnets Fe and FeSn, at 1.7 and 2.6 times the measured."}, "notes": ["BoltzTraP2 interpolated the bands from 1815 irreducible k-points. The sums over the Fermi surface are at 300 K, without spin–orbit coupling. The plasma frequency is Drude's, unscreened. All electrons are taken to have one mean free path λ, which isn't calculated. Correlations that make electrons heavier are left out."], "values": {"plasma_frequency_eV": 2.91, "rms_fermi_velocity_1e5_m_per_s": 3.51, "resistivity_times_mean_free_path_1e-16_ohm_m2": 22.3, "lowest_plasma_frequency_eV": 2.52, "highest_plasma_frequency_eV": 3.46, "resistivity_times_mean_free_path_along_best_axis_1e-16_ohm_m2": 15.8, "resistivity_times_mean_free_path_along_worst_axis_1e-16_ohm_m2": 30.3}, "structure": {"cell": {"a": 7.942, "b": 6.53, "c": 5.011}, "sites": [["Ta", "8g", 0.1911, 0.3367, 0.25], ["Ga", "4c", 0, 0.6631, 0.25], ["Al", "4a", 0, 0, 0]], "relaxed_in": "r²SCAN", "starting_structure": "a calculated one from the Alexandria database"}, "ground_state": {"method": "r²SCAN", "program": "dft", "energy_above_hull_meV_per_atom": 76, "magnetic_order": "none"}, "notes_on_the_results": {"notes": ["The plasma frequency is 3.46 eV along c, 2.65 along a and 2.52 along b, with a root mean square of 2.91. On their own k-mesh, these sums have 0.43 states per eV and atom at the Fermi level.", "The resistivity times λ is 15.8 × 10⁻¹⁶ Ω m² along c, 26.2 along b and 30.3 along a, with a harmonic mean of 22.3."]}, "run_times": {"this_property": ["r²SCAN single point with band energies (8 atoms, 360 k-points, bands at 106 k-points): 17 s on 4 vCPUs (AMD EPYC).", "r²SCAN single point with band energies, 6 runs (8 atoms, 360 k-points): from 8 s (bands at 275 k-points) to 19 s (bands at 1,815 k-points) on 16 vCPUs (AMD EPYC), summing to 65 s.", "BoltzTraP2, band interpolation and Boltzmann transport, 4 runs (8 atoms, 6 bands): from 5 s (106 irreducible k-points) to 19 s (1,815 irreducible k-points) on 4 vCPUs (AMD EPYC), summing to 34 s.", "Together these used 21 vCPU-minutes."]}}